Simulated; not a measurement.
{"formula": "In2Te2S", "space_group": "Imm2", "property": "spin–orbit splittings at the band edges", "method": {"name": "r²SCAN with spin–orbit coupling", "program": "dft", "known_error": "In our tests on 11 semiconductors with no atom heavier than tellurium, r²SCAN's split-off energies were typically 5% under the measured ones (in Carrier and Wei, arXiv:cond-mat/0403409), while its gaps are usually too narrow, and its spin splittings have had only one test against measurement (Sakano et al., arXiv:1205.3005)."}, "notes": ["The bands, and so the gap, were made self-consistent with spin–orbit coupling, with no atom moved.", "Coordinates of k are in the reciprocal axes of the conventional cell.", "The remaining notes are on the crystal's structure and ground state.", "The gap in r²SCAN+rVV10 is typically 20 to 30% too narrow, by our tests.", "With spin–orbit coupling a gap in r²SCAN+rVV10 is usually too narrow, so it needn't be nearer the real one than the gap without."], "structure": {"cell": {"a": 4.36, "b": 12.726, "c": 5.894}, "sites": [["In", "4d", 0, 0.1507, 0], ["Te", "4d", 0, 0.3533, 0.1907], ["S", "2a", 0, 0, 0.2503]], "relaxed_in": "r²SCAN+rVV10", "starting_structure": "a calculated one, made by putting other elements into a structure from the Materials Project or the Crystallography Open Database and relaxing it with the learned potential PET-OMat"}, "values": {"r²SCAN_gap_without_the_coupling_eV": 1.49, "r²SCAN_gap_with_the_coupling_eV": 1.31, "valence_top_at": "near k = (0.01, 0, 0)", "conduction_bottom_at": "near k = (0.01, 0, 0)", "valence_split_off_energy_eV": 0.5, "valence_spin_splitting_meV": 2, "valence_spin_splitting_coefficient_α_eV_Å": 0.13, "conduction_spin_splitting_meV": 25, "conduction_spin_splitting_coefficient_α_eV_Å": 0.85}, "ground_state": {"method": "r²SCAN+rVV10", "program": "dft", "energy_above_hull_meV_per_atom": 42, "magnetic_order": "none"}, "notes_on_the_results": {"notes": ["Without the coupling, the valence edge at Γ has three levels within 250 meV. With it, the second pair of levels there lies 156 meV lower than the first, and the third 623 meV lower. That fits one threefold level which the crystal field has split, with a split-off energy of 502 meV, though the levels' orbitals weren't examined.", "Without the coupling, the conduction edge isn't a threefold level that lies clear of the other bands, so it gets no split-off energy.", "Spins at the valence edge: the band's two branches lie 2.0 meV apart. The edge lies 0.007 Å⁻¹ from Γ, where time reversal makes them meet, and under 1 meV higher than the band there. Near Γ they part by 2αk, with a linear coefficient α of 0.13 eV Å across [0 0 1] and next to nothing along it. The spins circle round the point at right angles to k, in Rashba's pattern. Their component along any one axis makes up at most 54% of their squared length, with each direction of k weighted by its splitting squared. But the spin–orbit field that splits the branches keeps less to one axis than the spins do, since they follow it more fully along some axes than along others. The field's share, which is the largest α² over the sum of α² along α's three principal axes, is 51%, and counts as the overall share.", "Spins at the conduction edge: the band's two branches lie 25 meV apart. The edge lies 0.015 Å⁻¹ from Γ, where time reversal makes them meet, and 6.6 meV lower than the band there. Near Γ they part by 2αk, with a linear coefficient α of 0.85 eV Å along [1 0 0], 0.60 along [0 1 0], and next to nothing at right angles to both. The spins circle round the point at right angles to k, in Rashba's pattern. Their component along any one axis makes up at most 66% of their squared length, with each direction of k weighted by its splitting squared."]}, "run_times": {"this_property": ["r²SCAN single point, 2 runs (5 atoms): 6 s (64 k-points) and 9 s (240 k-points) on 4 vCPUs.", "r²SCAN single point with band energies, 2 runs (5 atoms, 64 k-points): 9 s (bands at 22 k-points) and 14 s (bands at 78 k-points) on 4 vCPUs (AMD EPYC).", "r²SCAN+SOC single point with band energies (5 atoms, 64 k-points, with a search for the band edges): 42 s on 16 vCPUs (AMD EPYC).", "Together these used 14 vCPU-minutes."]}}